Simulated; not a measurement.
{"formula": "Pa2VO6", "space_group": "Pnnm", "property": "refractive index and optical absorption", "method": {"name": "r²SCAN by independent particles, moved to HSE06's gap, without excitons, local fields, phonons or spin–orbit coupling", "program": "dft", "known_error": "We have no test on magnets, and in our tests on 54 other crystals with direct gaps over 1.2 eV, it missed the refractive index measured below the gap by 3% on average."}, "notes": ["Spin–orbit coupling, which is left out, narrows the band gap by an estimated 0.08 eV, and may move the onsets by as much.", "HSE06 can hold up moments and open a false gap in a compound that is really a metal, as many with one d electron or a mixed valence are.", "The onsets share the error of HSE06's gap. In our tests on seven magnetic oxides of Ti or V, HSE06's gap was 0.9 to 2.2 eV wider than the measured one.", "The remaining notes are on the crystal's structure and ground state.", "Few compounds of Pa have been made, so a missing competing phase is likelier than usual.", "r²SCAN can choose the wrong magnetic order, or give one to a crystal that really has none."], "caution": "Some of these results are doubtful; see the notes after them.", "values": {"refractive_index_at_long_wavelengths": 2.36, "electronic_permittivity": 5.58, "refractive_index_at_589_nm": 2.72, "refractive_index_at_589_nm_by_polarisation": {"along a": 2.49, "along b": 2.48, "along c": 3.16}, "birefringence_at_long_wavelengths": 0.297, "birefringence_at_589_nm": 0.676, "abbe_number": null, "onset_of_direct_absorption_at_1_per_μm_eV": 1.93, "onset_above_band_gap_eV": 0.17, "onset_of_direct_absorption_at_10_per_μm_eV": 1.99, "direct_absorption_at_589_nm_per_μm": 11, "efficiency_of_an_ideal_solar_cell_0.5_μm_thick_by_direct_absorption_percent": 21.5}, "structure": {"cell": {"a": 5.386, "b": 5.522, "c": 9.074}, "sites": [["Pa", "4e", 0, 0, 0.1943], ["V", "2c", 0, 0.5, 0], ["O", "4g", 0.1773, 0.1664, 0], ["O", "8h", 0.2157, 0.6591, 0.1666]], "relaxed_in": "r²SCAN", "starting_structure": "a calculated one from the Alexandria database"}, "ground_state": {"method": "r²SCAN", "program": "dft", "energy_above_hull_meV_per_atom": 80, "magnetic_order": "ferromagnetic"}, "notes_on_the_results": {"notes": ["Every transition is moved up by 1.32 eV, which makes the least direct gap 1.93 eV, as in HSE06. The band gap in HSE06 is 1.76 eV, and without a phonon or the flip of a spin nothing is absorbed between the two.", "The transition across r²SCAN's least direct gap, at Γ, is forbidden or nearly so: its Kane energy 2|p|²/m is under 0.01 eV. No transition at that point up to 3.0 eV higher has a mean Kane energy of 1 eV. But absorption is strong just above that gap, so the transition across the least direct gap doesn't describe the edge.", "Up to 9 eV, the mean ε₂, smoothed by 0.1 eV, has peaks of 5.9 at 2.5 eV, 3.4 at 3.4 eV and 4.3 at 7.0 eV.", "Light of 589 nm lies above the direct gap, so the index there is the real part of a complex one, which we haven't tested and which can change fast with the wavelength. The mean index doesn't rise from 656 nm to 486, where it is 2.96 and 2.48, so it has no Abbe number.", "Sunlight (AM1.5G) offers 20.7 mA/cm² above the band gap of 1.76 eV, of which a film 500 nm thick on a mirror, with no reflection at its front, absorbs 16.0 by direct transitions. With only the radiative loss of a perfect absorber with that gap, a film's efficiency would be 21.5%. That is as uncertain as the absorption near the edge.", "The shift exceeds the gap that it corrects, so the strength of the absorption near the edge is uncertain. Where that absorption is strong, the index is uncertain too, even at long wavelengths. In a magnet one shift for all transitions is crude, and those within an ion's own shell, which colour many such crystals, are missing. If p, d or f levels of Pa form a band edge, spin–orbit coupling mixes them, which can brighten a weak or forbidden transition, though not one that parity forbids. r²SCAN misplaces the f levels of Pa, so the transitions from or to them are unreliable.", "The remaining notes are on the crystal's structure and ground state.", "The crystal lies 80 meV per atom above another structure of this formula, one from our own calculations in space group C2/c.", "Without a U, the gap in r²SCAN of a compound with moments on an open d shell can be several times too narrow."]}, "run_times": {"this_property": ["HSE06 single point with band energies (18 atoms, 32 k-points, bands at 3 k-points, spin-polarised): 3.2 min on 16 vCPUs (Intel Xeon).", "r²SCAN single point with independent-particle optics, 2 runs (18 atoms, 144 k-points, spin-polarised): 58 s (1 k-point for the optics, 82 empty bands) and 7.6 min (115 empty bands, k·p interpolation between the k-points) on 16 vCPUs (Intel Xeon).", "Together these used 3.1 vCPU-hours."]}}